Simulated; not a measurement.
{"material": "rutile TiO₂ with 4 Zr for Ti in 8 formula units, with its cations in a quasi-random order, stress-free", "wanted": "its energy against competing phases", "series": ["rutile TiO₂ with n times 1 Zr for Ti, with its cations in a quasi-random order, stress-free: the share changes", "rutile TiO₂ with 4 M for Ti in 8 formula units, with its cations in a quasi-random order, stress-free: M changes"], "method": "Plane-wave PAW DFT in VASP 6.6.1 (a patched build, r10 and r13), at 0 K and without spin, in a neutral periodic cell, Ti₄Zr₄O₁₆. It has a cutoff of 600 eV, mostly the GW potentials, a correction for Pulay stress, and 16 k-points, moved a quarter of a step off Γ. Its cations' order is the one in that cell whose pair correlations are nearest to a random alloy's. The learned potential PET-MAD searched for distortions from 34 shaken starts, and PBEsol relaxed its lowest minimum. As the cell repeats, its added Zr atoms form an endless network of sites under 4.7 Å apart. Each functional relaxed the atoms and the lattice itself, and went on downhill wherever a vibration at Γ was unstable, alone or with a strain, whose stiffness was taken from the learned potential. So only distortions with this cell's period were tried. Each other phase has its own search and relaxations, in a cell and on a k-mesh of its own. The α-PbO₂-type, brookite and baddeleyite-type cells had no test of their vibrations in DFT. Since the functionals then had different forms of the α-PbO₂-type cell, r²SCAN+rVV10, PBEsol and the LDA each relaxed another functional's form too. Since the functionals then had different forms of the baddeleyite-type cell, r²SCAN+rVV10, PBEsol and the LDA each relaxed another functional's form too. That gave no minimum of this phase over 0.5 meV per formula unit below the one that each functional already had, which may be such a form itself. HSE06's energies are for the r²SCAN+rVV10 structures, as PBEsol's on a fine k-mesh plus the hybrid's change from it on a coarse one.", "definitions": "A formula unit is that of the undoped host, TiO₂, with its share of any added or missing atoms. Energies have no zero-point or thermal part, and no surfaces. A cell's framework is the bonds of the cations on Ti's sites, up to 1.3 times each one's mean length. The cell counts as its phase while it keeps most of the ideal framework's bonds, gains few others, and keeps roughly its shape, so it may be tilted, distorted, or rebuilt around a dopant. Coordinations are Hoppe's effective ones.", "known_errors": ["Against measurements, where the first method is judged by marks that were set beforehand.", "The enthalpy from undoped rutile to anatase, brookite and α-PbO₂-type TiO₂, in r²SCAN+rVV10, PBEsol, the LDA and HSE06: 3 changes are off by 169%, 287%, 240% and 305% of their mean size (mark 50%); the sign is right in 0, 0, 0 and 0 of 3 (mark 100%). That misses.", "Every method here puts undoped anatase, brookite and α-PbO₂-type TiO₂ below rutile, though all three are measured to lie above it.", "In four cases, finer k-meshes moved these energies by up to 1.5 meV per formula unit (6% of that difference), and HSE06's by up to 4 meV (1% of that one).", "A doped cell is one arrangement, and not an average over them. So the arrangement, and the cell's shape, can decide the sign of a change, and of a trend with the share.", "The learned potential slightly favours polar forms. Of the first 135 cells that were searched again from another seed, two ended lower, by 1 and 4 meV per formula unit. "], "doubts": ["Some of these results are doubtful; see the notes after them."], "the anatase phase's energy over the rutile one's, in meV per formula unit": {"r²SCAN+rVV10": -11.4, "PBEsol": -78.2, "LDA": -50.9, "HSE06": -102.1, "methods_agree_on_the_sign": "yes"}, "the α-PbO₂-type phase's energy over the rutile one's, in meV per formula unit": {"r²SCAN+rVV10": -113.0, "PBEsol": -113.9, "LDA": -161.1, "HSE06": -60.9, "methods_agree_on_the_sign": "yes"}, "the brookite phase's energy over the rutile one's, in meV per formula unit": {"r²SCAN+rVV10": -58.4, "PBEsol": -79.5, "LDA": -97.0, "HSE06": -51.8, "methods_agree_on_the_sign": "yes"}, "the baddeleyite-type phase's energy over the rutile one's, in meV per formula unit": {"r²SCAN+rVV10": -117.4, "PBEsol": -114.0, "LDA": -161.5, "HSE06": -67.2, "methods_agree_on_the_sign": "yes"}, "changes": {"from": "rutile TiO₂, stress-free", "the anatase phase's energy over the rutile one's, in meV per formula unit": {"r²SCAN+rVV10": -7.1, "PBEsol": -15.4, "LDA": -16.3, "HSE06": -10.8, "methods_agree_on_the_sign": "yes"}, "the α-PbO₂-type phase's energy over the rutile one's, in meV per formula unit": {"r²SCAN+rVV10": -86.4, "PBEsol": -91.5, "LDA": -132.6, "HSE06": -54.7, "methods_agree_on_the_sign": "yes"}, "the brookite phase's energy over the rutile one's, in meV per formula unit": {"r²SCAN+rVV10": -42.7, "PBEsol": -38.2, "LDA": -65.6, "HSE06": -11.0, "methods_agree_on_the_sign": "yes"}, "the baddeleyite-type phase's energy over the rutile one's, in meV per formula unit": {"r²SCAN+rVV10": -172.3, "PBEsol": -127.9, "LDA": -118.8, "HSE06": -193.5, "methods_agree_on_the_sign": "yes"}}, "each_phase_in_r²SCAN+rVV10": {"rutile": {"space_group": "Cm", "a_b_c_A": [4.726, 4.726, 3.112], "volume_per_formula_unit_A3": 34.76, "mean_bond_A_and_coordination": {"Ti": [1.962, 5.7], "Zr": [2.084, 6.0]}, "framework's_bonds": {"ideal": 48, "lost": 0, "new": 0}, "largest_shift_from_an_ideal_site_A": 0.17, "HSE06_gap_eV": 3.85}, "anatase": {"space_group": "P2_1", "a_b_c_A": [3.89, 3.89, 10.142], "volume_per_formula_unit_A3": 38.36, "mean_bond_A_and_coordination": {"Zr": [2.073, 5.9], "Ti": [1.96, 5.8]}, "framework's_bonds": {"ideal": 48, "lost": 0, "new": 0}, "largest_shift_from_an_ideal_site_A": 0.22, "HSE06_gap_eV": 3.9}, "α-PbO₂-type": {"space_group": "P1", "a_b_c_A": [4.813, 5.425, 5.025], "volume_per_formula_unit_A3": 32.75, "mean_bond_A_and_coordination": {"Ti": [1.946, 5.5], "Zr": [2.115, 6.1]}, "framework's_bonds": {"ideal": 48, "lost": 0, "new": 4}, "largest_shift_from_an_ideal_site_A": 0.55, "HSE06_gap_eV": 4.7}, "brookite": {"space_group": "P1", "a_b_c_A": [9.859, 5.372, 5.207], "volume_per_formula_unit_A3": 34.36, "mean_bond_A_and_coordination": {"Zr": [2.112, 6.3], "Ti": [1.947, 5.5]}, "framework's_bonds": {"ideal": 48, "lost": 0, "new": 3}, "largest_shift_from_an_ideal_site_A": 0.78, "HSE06_gap_eV": 4.46}, "baddeleyite-type": {"space_group": "P1", "a_b_c_A": [4.997, 4.91, 5.371], "volume_per_formula_unit_A3": 32.79, "mean_bond_A_and_coordination": {"Zr": [2.118, 6.3], "Ti": [1.937, 5.2]}, "framework's_bonds": {"ideal": 56, "lost": 4, "new": 0}, "largest_shift_from_an_ideal_site_A": 0.52, "HSE06_gap_eV": 4.59}}, "notes_on_the_results": {"doubts": ["The α-PbO₂-type cell ends in another form in r²SCAN+rVV10 than in PBEsol and the LDA, so their values are for different structures, in which some distances differ by about 0.7 Å or more, even at one volume.", "The α-PbO₂-type cell is partly rebuilt, since in r²SCAN+rVV10 its framework has 4 bonds that the ideal phase lacks.", "The α-PbO₂-type cell is partly rebuilt, since in PBEsol and the LDA its framework has 6 bonds that the ideal phase lacks.", "The brookite cell is partly rebuilt, since its framework has 3 bonds that the ideal phase lacks.", "The baddeleyite-type cell ends in another form in the LDA than in r²SCAN+rVV10 and PBEsol, so their values are for different structures, in which some distances differ by about 0.6 Å or more, even at one volume.", "The functionals end in different forms of the baddeleyite-type cell, whose framework's bonds number 52 in r²SCAN+rVV10, 52 in PBEsol and 56 in the LDA."]}, "run_times": ["a search with the learned potential PET-MAD, 5 runs (24 atoms): 89 to 155 s each on 16 vCPUs (AMD EPYC).", "PBEsol relaxation in VASP, 14 runs (24 atoms): 87 to 840 s each on 16 vCPUs (AMD EPYC, Intel Xeon).", "PBEsol forces on displaced atoms in VASP, 23 runs (24 atoms): 677 to 1,816 s each on 16 vCPUs (AMD EPYC, Intel Xeon).", "r²SCAN+rVV10 relaxation in VASP, 9 runs (24 atoms): 468 to 1,501 s each on 16 vCPUs (AMD EPYC, Intel Xeon).", "PBEsol permittivity and Born charges by perturbation theory in VASP, 3 runs (24 atoms): 709 to 1,493 s each on 16 vCPUs (AMD EPYC, Intel Xeon).", "r²SCAN+rVV10 forces on displaced atoms in VASP, 7 runs (24 atoms): 558 to 1,117 s each on 16 vCPUs (AMD EPYC).", "LDA relaxation in VASP, 7 runs (24 atoms): 82 to 891 s each on 16 vCPUs (AMD EPYC, Intel Xeon).", "LDA forces on displaced atoms in VASP, 4 runs (24 atoms): 648 to 745 s each on 16 vCPUs (AMD EPYC, Intel Xeon).", "r²SCAN+rVV10 relaxation under constant forces in VASP, 3 runs (24 atoms): 1,005 to 1,897 s each on 16 vCPUs (AMD EPYC, Intel Xeon).", "r²SCAN+rVV10 levels on a fine mesh in VASP (24 atoms): 834 s on 16 vCPUs (AMD EPYC).", "PBEsol relaxation under constant forces in VASP, 2 runs (24 atoms): 534 to 651 s each on 16 vCPUs (AMD EPYC).", "PBEsol levels on a fine mesh in VASP, 6 runs (24 atoms): 281 to 481 s each on 16 vCPUs (AMD EPYC).", "LDA permittivity and Born charges by perturbation theory in VASP (24 atoms): 958 s on 16 vCPUs (AMD EPYC).", "LDA relaxation under constant forces in VASP, 2 runs (24 atoms): 366 to 591 s each on 16 vCPUs (AMD EPYC).", "LDA levels on a fine mesh in VASP (24 atoms): 345 s on 16 vCPUs (AMD EPYC).", "HSE06 single point in VASP, 5 runs (24 atoms): 537 to 1,096 s each on 32 vCPUs (AMD EPYC, Intel Xeon).", "dielectric-dependent hybrid single point in VASP (24 atoms): 750 s on 32 vCPUs (Intel Xeon)."]}